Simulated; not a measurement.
{"material": "Two layers of MoSe₂, parallel, at +2% biaxial strain", "series": ["Two layers of MoSe₂, parallel: the biaxial strain changes"], "method": "Plane-wave PAW DFT in VASP, with static nuclei and a dipole correction, for a free-standing stack. It's relaxed in r²SCAN+rVV10 at 380 eV and 12×12 k-points, and again in each of rev-vdW-DF2, optB86b-vdW and LDA, on that method's own lattice. The lattice is the lone layer's, with the stated strain (positive is tensile). HSE06-D3(BJ) gives single points on the r²SCAN+rVV10 structures, at 350 eV and 9×9 k-points. Levels are generalised Kohn–Sham ones, on the mesh and the lines of symmetry, or for HSE06 on its mesh and at the main method's edges and valleys. Spin–orbit coupling is left out unless it's named, and starts with spin were tried in r²SCAN+rVV10. Each layer's type of structure is assumed, and it may never have been made in that form. The whole upper layer is shifted along the cell's long diagonal, and at each shift only its mean place in the plane is held. Each stacking keeps its symmetry, which in the hollows is threefold. Barriers and stresses are read from a Fourier series through those energies and slopes. Real bilayers switch by moving their walls, so the barrier gives no coercive field. The FFT grids are set by hand, so that compared runs share them, and VASP warns wherever one is under its accurate size.", "definitions": "In the eclipsed stacking the facing anions lie over each other, and the hollow ones are a third and two thirds of the cell's long diagonal from it. A stacking's letters are its planes' sites from the bottom, with capitals for the anions and a space between layers. Two layers are parallel if the sites run the same way from the first plane of each to its second. The binding energy is against the layers alone on the same lattice, per area of one interface, and a spacing is between the facing planes of atoms. The potential's step is the electrostatic potential in the vacuum above less that below, and so is positive where the dipole points up. An electron's vacuum level is that much higher below than above. The polarisation is the dipole per area, which is ε₀ times the step. The moved electrons are those that cross the middle of a gap as the layers are put together.", "known_errors": ["Against measurements, r²SCAN+rVV10's mean absolute error, as a share of their mean, is 16% for the steps of BN's and four dichalcogenides' parallel stacks of 2 to 6 layers (chiefly Wang et al., arXiv:2108.07659, and Cao et al., arXiv:2407.20303; 14 values, mostly too low; 18% in changes between like cases, with 13 of 16 the right way; mark met); 2.8% for a BN bilayer's steps up to 1.7 GPa (arXiv:2609.30491; 5 values, mostly too high; 13% in changes between like cases, with 10 of 10 the right way; mark met); 6% for the splittings at K between the layers of WSe₂ (2 values; 36% in changes between like cases, with 1 of 1 the right way; mark met); 7% for bilayers' shear modes (10 values, mostly too low; 29% in changes between like cases, with 4 of 4 the right way; mark met); 6% for their breathing modes (7 values, mostly too low; 48% in changes between like cases, with 5 of 5 the right way; mark met); 51% for a shear wall's width in WS₂ (Weston et al., arXiv:1911.12664, who don't define it; 1 value, too high; mark missed); 0.3% for hexagonal layers' lattice constants, against their bulk crystals' (11 values, mostly too high; 2.2% in changes between like cases, with 53 of 53 the right way; mark met); 1.6% for the distances between layers' middles, against their bulk crystals' (13 values, mostly too high; 3.4% in changes between like cases, with 67 of 67 the right way; mark met). The marks are our own, and were set beforehand.", "Barriers and binding energies weren't checked against measurements. In an early sample of these bilayers, the bridge's energy differs from the RPA's by 6% (40 cases, and 30% at worst) in r²SCAN+rVV10, and by 77% (40 cases, mostly above, and 124% at worst) in HSE06-D3(BJ). Neither the RPA nor HSE06-D3(BJ) has its own spacings, on which that energy depends steeply.", "The LDA has no long-range dispersion. Its binding energies in an early sample of bilayers differ from r²SCAN+rVV10's by 34% (144 cases, mostly below, and 50% at worst).", "In an early sample, Quantum ESPRESSO differs from VASP by 7% (47 cases, mostly below, and at worst −9.9 against +1.9 mV) in the step, and 11% (56 cases, mostly below, and 18% at worst) in the bridge's energy. Each such percentage is the sum of the differences' sizes over the sum of the values'. A later case can differ by more than the sample's worst.", "A Janus layer's own step differs between the codes through Quantum ESPRESSO's potentials, which were made for PBE. In one MoSSe layer its step is 11% under VASP's with PseudoDojo's and 5% over with SG15's, while harder potentials move VASP's by under 2%.", "Band edges and gaps weren't checked against measurements. These methods' gaps, HSE06's included, are usually under a free layer's quasiparticle gap."], "layers_from_the_bottom": [{"layer": "MoSe₂", "structure": "trigonal prismatic (H)", "r²SCAN+rVV10": {"own_lattice_constant_A": 3.302, "strain_percent": 2.0, "size_of_its_own_step_V": 0.0}}], "symmetry": "The two hollow stackings are each other's mirror images, with the same energy and opposite dipoles. So only the first is listed, and the bridge and the eclipsed stacking have no vertical dipole.", "lattice_constant_A": {"r²SCAN+rVV10": 3.368, "rev-vdW-DF2": 3.36, "optB86b-vdW": 3.357, "LDA": 3.309}, "binding_energy_in_the_lower_hollow_meV_per_A2": {"r²SCAN+rVV10": 20.85, "LDA": 13.61}, "stackings": {"first hollow": {"sites": "AbA BcB", "spacing_A": {"r²SCAN+rVV10": 3.217, "rev-vdW-DF2": 3.112, "optB86b-vdW": 3.125, "LDA": 2.989}, "potential's_step_mV": {"r²SCAN+rVV10": -54.8, "rev-vdW-DF2": -62.5, "optB86b-vdW": -60.1, "LDA": -79.6, "HSE06-D3(BJ)": -53.2}, "upward_force_left_on_the_upper_layer_eV_per_A_per_cell": {"HSE06-D3(BJ)": -0.151}, "electrons_moved_up_1e12_per_cm2": {"r²SCAN+rVV10": [1.74]}, "rise_of_the_mean_potential_at_the_atoms_between_the_layers_mV": {"r²SCAN+rVV10": -53.3, "rev-vdW-DF2": -60.1, "rev-vdW-DF2 with spin–orbit coupling": -60.0, "optB86b-vdW": -57.7, "LDA": -76.2, "HSE06": -51.8}, "shear_mode_of_rigid_layers_per_cm": {"r²SCAN+rVV10": 16.9, "optB86b-vdW": 18.2, "LDA": 20.8}, "breathing_mode_of_rigid_layers_per_cm": {"r²SCAN+rVV10": 28.9, "rev-vdW-DF2": 30.3, "optB86b-vdW": 29.8, "LDA": 31.5}, "gap_eV": {"r²SCAN+rVV10": 0.929, "rev-vdW-DF2": 0.9, "rev-vdW-DF2 with spin–orbit coupling": 0.881, "optB86b-vdW": 0.925, "LDA": 0.893, "HSE06": 1.292}, "valence_and_conduction_edges_against_the_vacuum_above_eV": {"r²SCAN+rVV10": [-5.283, -4.355], "rev-vdW-DF2": [-5.259, -4.359], "rev-vdW-DF2 with spin–orbit coupling": [-5.246, -4.366], "optB86b-vdW": [-5.223, -4.298], "LDA": [-5.199, -4.305], "HSE06": [-5.487, -4.195]}, "their_places": {"r²SCAN+rVV10": ["Γ, with 46% and 54% on the layers from the bottom", "K, with 100% and 0% on the layers from the bottom"], "rev-vdW-DF2 with spin–orbit coupling": ["Γ, with 46% and 54% on the layers from the bottom", "K, with 100% and 0% on the layers from the bottom"], "HSE06": ["Γ, with 47% and 53% on the layers from the bottom", "K, with 100% and 0% on the layers from the bottom"]}, "splitting_of_the_top_two_filled_levels_at_K_meV": {"r²SCAN+rVV10": 59.0, "rev-vdW-DF2": 68.0, "rev-vdW-DF2 with spin–orbit coupling": 69.0, "optB86b-vdW": 65.0, "LDA": 89.0, "HSE06": 58.0}}, "bridge": {"sites": "midway between the hollows", "energy_over_the_first_hollow_meV_per_cell": {"r²SCAN+rVV10": 16.6, "LDA": 22.75, "HSE06-D3(BJ)": 31.49}, "spacing_A": {"r²SCAN+rVV10": 3.337, "LDA": 3.141}, "upward_force_left_on_the_upper_layer_eV_per_A_per_cell": {"HSE06-D3(BJ)": -0.139}}, "eclipsed": {"sites": "AbA AbA", "energy_over_the_first_hollow_meV_per_cell": {"r²SCAN+rVV10": 77.6, "LDA": 82.89, "HSE06-D3(BJ)": 143.78}, "spacing_A": {"r²SCAN+rVV10": 3.87, "rev-vdW-DF2": 3.778, "optB86b-vdW": 3.783, "LDA": 3.79}, "upward_force_left_on_the_upper_layer_eV_per_A_per_cell": {"HSE06-D3(BJ)": -0.106}}}, "sliding_between_the_hollows": {"change_in_the_step_from_the_first_to_the_second_mV": {"r²SCAN+rVV10": 109.6, "rev-vdW-DF2": 124.9, "optB86b-vdW": 120.1, "LDA": 159.1, "HSE06-D3(BJ)": 106.3}, "half_the_change_in_polarisation_pC_per_m": {"r²SCAN+rVV10": 0.485, "rev-vdW-DF2": 0.553, "optB86b-vdW": 0.532, "LDA": 0.704, "HSE06-D3(BJ)": 0.471}, "methods_agree_on_that_change's_sign": "yes", "barrier_from_the_lower_hollow_meV_per_cell": {"r²SCAN+rVV10": 16.6, "LDA": 22.75}, "barrier_from_the_lower_hollow_meV_per_A2": {"r²SCAN+rVV10": 1.689, "LDA": 2.399}, "largest_shear_stress_out_of_the_lower_hollow_MPa": {"r²SCAN+rVV10": 438.0, "LDA": 643.0}}, "lone_wall_between_opposite_domains": {"model": "These are worked out from each method's sliding curve and the layer's stiffness, by the continuum Frenkel–Kontorova model of two flat sheets that share the strain, and not from a cell with a wall in it. A shear wall runs along the slip, and a tensile one across it. The width is the slip over its steepest gradient.", "layer's_C11_and_C12_N_per_m": {"r²SCAN+rVV10": [104.9, 25.2], "rev-vdW-DF2": [99.3, 22.4], "optB86b-vdW": [100.1, 22.6], "LDA": [107.0, 23.5]}, "shear_wall's_energy_eV_per_nm": {"r²SCAN+rVV10": 0.842, "optB86b-vdW": 0.88, "LDA": 1.018}, "shear_wall's_width_nm": {"r²SCAN+rVV10": 3.73, "optB86b-vdW": 3.46, "LDA": 3.15}, "tensile_wall's_energy_eV_per_nm": {"r²SCAN+rVV10": 1.366, "optB86b-vdW": 1.414, "LDA": 1.63}, "tensile_wall's_width_nm": {"r²SCAN+rVV10": 6.05, "optB86b-vdW": 5.57, "LDA": 5.04}}, "r²SCAN+rVV10_along_the_long_diagonal": {"shift_from_the_eclipsed_stacking_A": [0.0, 0.972, 1.945, 2.431, 2.917], "energy_meV_per_cell": [77.6, 49.46, 0.0, 9.47, 16.6], "spacing_A": [3.87, 3.601, 3.217, 3.284, 3.337], "potential's_step_mV": [0.0, -8.9, -54.8, -35.1, 0.0]}, "r²SCAN+rVV10_structure_in_the_first_hollow": {"cell_A": [[2.917, -1.6841, 0.0], [2.917, 1.6841, 0.0], [0.0, 0.0, 24.0]], "fractional_positions": {"Se": "0.0000 0.0000 0.2964; 0.0000 0.0000 0.4330; 0.3333 0.3333 0.5670; 0.3333 0.3333 0.7036", "Mo": "0.3333 0.3333 0.3646; 0.6667 0.6667 0.6353"}}, "run_times": ["r²SCAN+rVV10 relaxation in VASP, 8 runs (3 to 6 atoms): 42 to 231 s each on 8 vCPUs (AMD EPYC, Intel Xeon).", "r²SCAN+rVV10 relaxation in VASP, 4 runs (6 atoms): 99 to 294 s each on 16 vCPUs (AMD EPYC, Intel Xeon).", "r²SCAN+rVV10 single point and bands in VASP (6 atoms): 103 s on 16 vCPUs (AMD EPYC).", "r²SCAN+rVV10 single points in VASP (6 atoms): 344 s on 8 vCPUs (Intel Xeon).", "rev-vdW-DF2 relaxation in VASP, 10 runs (3 to 6 atoms): 22 to 245 s each on 8 vCPUs (AMD EPYC, Intel Xeon).", "rev-vdW-DF2 single point and bands in VASP (6 atoms): 177 s on 8 vCPUs (AMD EPYC).", "rev-vdW-DF2 single point and bands with spin–orbit coupling in VASP (6 atoms): 329 s on 16 vCPUs (AMD EPYC).", "rev-vdW-DF2 single points in VASP (6 atoms): 287 s on 8 vCPUs (AMD EPYC).", "optB86b-vdW relaxation in VASP, 10 runs (3 to 6 atoms): 21 to 207 s each on 8 vCPUs (AMD EPYC, Intel Xeon).", "optB86b-vdW single point and bands in VASP (6 atoms): 64 s on 8 vCPUs (AMD EPYC).", "optB86b-vdW single points in VASP (6 atoms): 199 s on 8 vCPUs (AMD EPYC).", "LDA relaxation in VASP, 10 runs (3 to 6 atoms): 17 to 211 s each on 8 vCPUs (AMD EPYC, Intel Xeon).", "LDA single point and bands in VASP (6 atoms): 51 s on 8 vCPUs (AMD EPYC).", "LDA single points in VASP (6 atoms): 180 s on 8 vCPUs (Intel Xeon).", "HSE06-D3(BJ) single point in VASP, 3 runs (6 atoms): 548 to 920 s each on 32 vCPUs (AMD EPYC).", "r²SCAN+rVV10 single points with spin in VASP (6 atoms): 469 s on 8 vCPUs (AMD EPYC).", "r²SCAN+rVV10 single points of the layers, together and alone, in VASP (6 atoms): 316 s on 8 vCPUs (AMD EPYC)."]}